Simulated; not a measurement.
{"formula": "C12H10O4PbS2", "space_group": "C2/c", "property": "effective masses", "method": {"name": "r²SCAN+rVV10 without spin–orbit coupling or phonons, as the bare bands' conductivity masses, averaged over each edge's carriers at 300 K", "program": "The DFT code and BoltzTraP2 26.3.1"}, "notes": ["A carrier's mass is the harmonic mean over directions.", "The distance to the next band is the least at one k-point, among the states within 0.1 eV of the edge.", "Values are capped at 50 mₑ. A heavier mass is only rough, and the interpolation's noise can make it far too light.", "Coordinates of k are in the reciprocal axes of the conventional cell."], "caution": "The crystal's structure or ground state is in some doubt; see the notes after the results.", "values": {"electron_mass_mₑ": 3.8, "electron_masses_by_direction_mₑ": {"along [101]": 2.1, "along b": 4.0, "at 9° from [10−1]": 21}, "electron_density_of_states_mass_mₑ": 5.8, "effective_density_of_conduction_states_at_300_K_per_cm3": 3.5e+20, "conduction_bottom_at": "near k = (1, 0.45, 0)", "distance_to_the_next_conduction_band_eV": 0.0, "hole_mass_mₑ": 13, "hole_masses_by_direction_mₑ": {"along b": 8.0, "at 4° from the normal to the ab plane": 12, "at 4° from a": "over 50"}, "hole_density_of_states_mass_mₑ": 13, "effective_density_of_valence_states_at_300_K_per_cm3": 1.1e+21, "valence_top_at": "near k = (1, 0.28, 0)", "distance_to_the_next_valence_band_eV": 0.0}, "structure": {"cell": {"a": 19.578, "b": 3.969, "c": 16.488, "beta": 90.18}, "sites": [["Pb", "4e", 0, 0.1614, 0.25], ["H", "8f", 0.0476, 0.4708, 0.0457], ["H", "8f", 0.0553, 0.0386, 0.0267], ["H", "8f", 0.12, 0.2564, 0.0827], ["H", "8f", 0.2383, 0.4446, 0.2783], ["H", "8f", 0.2305, 0.1907, 0.5784], ["C", "8f", 0.0845, 0.2712, 0.0317], ["C", "8f", 0.0974, 0.2537, 0.8784], ["C", "8f", 0.1216, 0.339, 0.9557], ["C", "8f", 0.1415, 0.3257, 0.8106], ["C", "8f", 0.2039, 0.4904, 0.8269], ["C", "8f", 0.2226, 0.4325, 0.4038], ["O", "8f", 0.0379, 0.1162, 0.8705], ["O", "8f", 0.1825, 0.5081, 0.4668], ["S", "8f", 0.1185, 0.2206, 0.7142]], "relaxed_in": "r²SCAN+rVV10", "starting_structure": "a measured one from the Crystallography Open Database"}, "ground_state": {"method": "r²SCAN+rVV10", "program": "dft", "energy_above_hull_meV_per_atom": 269, "magnetic_order": "none"}, "notes_on_the_results": {"notes": ["Holes, whose edge lies at a point near k = (1, 0.28, 0): 8.02 mₑ along b, 12.4 at 4° from the normal to the ab plane and 59 at 4° from a, with a harmonic mean of 13.5. Their density-of-states mass, with all bands and valleys, is 12.6 mₑ. At the edge's own wavevector, the next band lies 0.08 eV lower. Among the states within 0.1 eV of the edge, that vertical distance falls to zero.", "The remaining notes are on the crystal's structure and ground state.", "In our tests on crystals of molecules, so narrow a gap in r²SCAN+rVV10 was typically 25 to 40% narrower than HSE06's, which may itself be too narrow."], "on_the_method": {"known_error": "We have no test on crystals of molecules or on bands as narrow as its electrons' and holes', whose masses depend strongly on the functional, and whose real carriers often hop as small polarons."}}, "run_times": {"this_property": ["r²SCAN+rVV10 single point with band energies, 6 runs (58 atoms, 20 k-points): from 6 s (bands at 1 k-point) to 3.7 min (bands at 320 k-points) on 16 vCPUs, summing to 9.1 min.", "BoltzTraP2, band interpolation and Boltzmann transport (58 atoms, 9 bands, 464 irreducible k-points): 3 s on 4 vCPUs (AMD EPYC).", "Together these used 2.4 vCPU-hours."]}}